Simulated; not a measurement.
{"formula": "La4SnAs2Se", "space_group": "P2/m", "property": "orbital make-up of the electronic states", "method": {"name": "r²SCAN+rVV10, with Löwdin's projections of the states", "program": "our DFT code", "known_error": "In our tests on 61 crystals, our DFT code and VASP agreed within 0.05 eV on a centre and 1 point on a share nine times in ten, but another choice of orbitals often changes a share by 10 to 60% of itself, and typically moves a centre by 0.1 eV, or by 0.3 for an early metal's d and 0.7 for a metal's p."}, "notes": ["Our DFT code projects the states on free atoms' orbitals, made orthogonal by Löwdin's method, and our own script averages over energy, so counts and shares are approximate.", "A shell's centre is the mean energy of the middle 80% of its filled states, over all its element's atoms, and its marks are the means around their 10% and 90% points. Its count includes its share of the bonds, so a formally empty shell has one too.", "Energies are from the Fermi level, and states are counted down to −12 eV, or −17 for La 5d, Sn 5s, Sn 5p, As 4s, As 4p and Se 4p. A shell may have gaps between its marks, so its centre is a mean and needn't be a level. Weight in a distant band can pull a mark far out, and the centre too.", "Densities of states are of both spins, and are converged to about 5%, except beside narrow peaks and in dips. Those at the Fermi level are averaged over about 0.1 eV, so beside a steep edge they take in its tail.", "The rest of the states lies in shells that aren't named, such as most elements' outer s, or in no orbital, as between the atoms. Most metals' empty p shells aren't projected on, so their neighbours' counts and shares take in part of that weight.", "The d shell of La is wide enough to take in part of the neighbours' states, so its weight in the filled states and at the Fermi level can be too high.", "The f shell of La is empty in the free atom, so its count is mixed in from other states, and its weight in the filled states and at the Fermi level depends much on the projection.", "These states are calculated without spin–orbit coupling, which would split Se 4p and Sn 5p."], "values": {"filled_shells": {"La 5d": {"electrons_per_atom": 2.0, "centre_eV": null, "lower_mark_eV": null, "upper_mark_eV": -0.6}, "La 4f": {"electrons_per_atom": 0.1, "centre_eV": -1.61, "lower_mark_eV": -4.3, "upper_mark_eV": -0.4}, "Sn 5s": {"electrons_per_atom": 1.4, "centre_eV": -6.49, "lower_mark_eV": -6.7, "upper_mark_eV": -5.6}, "Sn 5p": {"electrons_per_atom": 3.0, "centre_eV": -0.92, "lower_mark_eV": -2.6, "upper_mark_eV": -0.4}, "As 4s": {"electrons_per_atom": 1.5, "centre_eV": -10.08, "lower_mark_eV": -10.2, "upper_mark_eV": -9.9}, "As 4p": {"electrons_per_atom": 3.8, "centre_eV": -2.13, "lower_mark_eV": -2.9, "upper_mark_eV": -1.5}, "Se 4p": {"electrons_per_atom": 4.6, "centre_eV": -3.57, "lower_mark_eV": -4.0, "upper_mark_eV": -2.5}}, "states_at_the_fermi_level_per_eV_per_atom": 0.19, "mean_states_per_eV_per_atom_in_ranges_from_the_fermi_level": {"−1.5 to 0 eV": 0.5, "−0.3 to 0 eV": 0.23, "0 to 0.3 eV": 0.17, "0 to 1.5 eV": 0.44}, "shares_at_the_fermi_level_percent": {"La 5d": 53, "Sn 5p": 27, "La 4f": 8, "As 4p": 8, "Se 4p": 1, "the rest": 3}, "states_at_the_fermi_level_per_eV_per_atom_of_its_element": {"La 5d": 0.2, "La 4f": 0.032, "Sn 5s": 0.001, "Sn 5p": 0.41, "As 4s": 0.001, "As 4p": 0.059, "Se 4p": 0.014}}, "structure": {"cell": {"a": 7.662, "b": 4.395, "c": 7.696, "beta": 109.16}, "sites": [["La", "2m", 0.2472, 0, 0.739], ["La", "2n", 0.2579, 0.5, 0.2617], ["Sn", "1a", 0, 0, 0], ["As", "1f", 0, 0.5, 0.5], ["As", "1g", 0.5, 0, 0.5], ["Se", "1e", 0.5, 0.5, 0]], "relaxed_in": "r²SCAN+rVV10", "starting_structure": "a calculated one from the Alexandria database"}, "ground_state": {"method": "r²SCAN+rVV10", "program": "our DFT code", "energy_above_hull_meV_per_atom": 52, "magnetic_order": "none"}, "notes_on_the_results": {"notes": ["Part of La 5d lies far down, among the s bands, which pull its lower mark down to −7.4 eV, and can pull its centre too, which comes out at −2.28 eV, so neither is given as a value.", "Within 1.5 eV of the Fermi level the density of states, per eV and atom and averaged over about 0.1 eV, is highest (1.02) at −0.70 eV. It stays above half of that from −1.08 to −0.43 eV. Within 1.5 eV of the Fermi level it is lowest (0.053) at −1.40 eV."]}, "run_times": {"this_property": ["Our DFT code, r²SCAN+rVV10 single point with density of states (8 atoms, 200 k-points, 1,215-point k-mesh for the density of states): 42 s on 16 vCPUs (AMD EPYC)."]}}